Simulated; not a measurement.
{"formula": "FeCO3", "space_group": "R-3c", "property": "how the gap and the moments change with volume and pressure", "method": {"name": "a calculation under pressure, starting from the crystal as relaxed in r²SCAN", "program": "VASP 6.6.1", "run_in": "r²SCAN", "as_run": ["VASP calculated the response to pressure, in r²SCAN."], "in_general": "The crystal is held at 2% less and more volume, or 1% if its gap is narrow, with its shape and atoms relaxed, in the ground state's own method and magnetic order. The gap is that method's own, and not a hybrid's. No slope counts where the two sides differ widely, as when another band edge or spin state takes over. Our DFT code or VASP gives each cell's forces, stress, moments and levels. Our DFT code relaxes the atoms, and our own scripts do so for VASP, whose stress they correct for its cutoff. They also choose the cells and take differences."}, "structure": {"cell": {"a": 4.679, "c": 15.277}, "sites": [["Fe", "6b", 0, 0, 0], ["C", "6a", 0, 0, 0.25], ["O", "18e", 0.2751, 0, 0.25]], "relaxed_in": "r²SCAN", "starting_structure": "a measured one from the Crystallography Open Database"}, "values": {"gap's_slope_with_the_logarithm_of_the_volume_in_eV": 1.96, "gap's_slope_with_pressure_in_meV_per_GPa": -16.4, "least_direct_gap's_slope_with_the_logarithm_of_the_volume_in_eV": 1.73, "growth_of_the_moments_for_1%_more_volume_in_%": 0.1, "bulk_modulus_under_hydrostatic_pressure_in_GPa": 119}, "notes_on_the_results": {"notes": ["VASP calculated the response to pressure, in r²SCAN.", "Under pressure: with 2% less and more volume (steps of 0.02 in ln V), and the shape and atoms relaxed, in the same magnetic order, the pressure changes by +2.45 and −2.32 GPa, which is a bulk modulus of 119 GPa. Each 1% of volume changes a by 0.20% and c by 0.58%.", "The r²SCAN gap changes by −40 meV when squeezed and by +38 meV when stretched, so dE/d ln V is 1.96 eV and dE/dP is −16.4 meV per GPa.", "The least direct gap changes by −35 meV when squeezed and by +34 meV when stretched, so its dE/d ln V is 1.73 eV and its dE/dP is −14.5 meV per GPa.", "The integral of the spin density's size, which is 0.77 μB per atom, changes by −0.20% when squeezed and by +0.18% when stretched, so d ln m/d ln V is 0.10."]}, "run_times": {"this_calculation": ["The learned potential PET-OMat, finite-difference Hessian to precondition DFT's relaxation, 7 runs (20 atoms): 11 to 14 s each on 4 vCPUs (Intel Xeon), summing to 84 s.", "VASP, r²SCAN relaxation in a fixed cell, 7 runs (20 atoms, 200 k-points, spin-polarised): from 20 min (2 steps) to 1.7 h (5 steps) on 32 vCPUs, summing to 5.4 h.", "VASP, r²SCAN single point, 3 runs (10 atoms, spin-polarised): from 5.2 min (200 k-points) to 7.5 min (245 k-points) on 16 vCPUs (Intel Xeon), summing to 19 min.", "VASP, r²SCAN single point with band energies, 3 runs (10 atoms, spin-polarised): from 8.1 min (245 k-points, bands at 155 k-points) to 10 min (200 k-points, bands at 156 k-points) on 16 vCPUs, summing to 27 min.", "Together these used 184 vCPU-hours."]}}